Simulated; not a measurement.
{"formula": "Cu2ZnGeSe4", "space_group": "I-42m", "property": "surface energy and work function", "of": {"face": "(1 0 1)", "terminations": ["half a plane of Zn, with Se at 0.63 Å beneath it as cut", "half a plane of Zn, with Se at 0.63 Å beneath it as cut"]}, "method": {"name": "r²SCAN on a slab", "program": "dft", "known_error": "In our r²SCAN tests, work functions were 0.2 eV too low on average and up to 0.7 (37 faces of 16 crystals), and five elements' mean surface energies within 21% of measurement; compounds' are untested."}, "notes": ["The surface stress is rough: in our test on one face of a metal, it went from 0.8 to 1.9 N/m with the mesh and the thickness.", "The cut leaves half of one plane on each side, and a face that ends in a whole plane can have very different values.", "The cut breaks 5.7 Cu–Se (2.39 Å) and 5.7 Zn–Se (2.48 Å) bonds per nm², for the two new faces together.", "The slab's two sides end in the same planes, but their atoms may lie differently, so its energy and stress are their means, and any pair of numbers has one for each.", "The slab is bare and stoichiometric. A learned potential (PET-OMat) chose its cut and starting positions, from which r²SCAN relaxed it, with its middle held. A reconstruction may have been missed, and no other thickness was tried.", "The remaining notes are on the crystal's structure and ground state.", "r²SCAN puts Cu's and Ag's filled d levels too high, so such a compound's gap is typically 0.6 to 1.1 eV too narrow, and can close."], "caution": "Some of these results are doubtful; see the notes after them.", "structure": {"cell": {"a": 5.578, "c": 11.192}, "sites": [["Cu", "4d", 0, 0.5, 0.25], ["Zn", "2a", 0, 0, 0], ["Ge", "2b", 0, 0, 0.5], ["Se", "8i", 0.245, 0.245, 0.3709]], "relaxed_in": "r²SCAN", "starting_structure": "a calculated one from the Materials Project", "slab": {"atoms": 48, "thickness_A": 15.0, "surface_cell": {"a": 6.85, "b": 10.45, "gamma": 102.7}}}, "values": {"mean_surface_energy_J_per_m2": 0.51, "work_function_eV": null, "mean_tensile_surface_stress_averaged_over_directions_N_per_m": -0.3, "outer_atoms_move_out_from_slab_middle_A": [{"Zn": -1.59}, {"Zn": -1.37}]}, "ground_state": {"method": "r²SCAN", "program": "dft", "energy_above_hull_meV_per_atom": 8, "magnetic_order": "none"}, "notes_on_the_results": {"notes": ["The crystal has next to no gap, but the slab has one of 0.70 eV, and its Fermi level is taken at the middle of that. So its levels are unreliable, and aren't given as values.", "Relaxing forms new Cu–Zn bonds of 2.64 Å.", "It moves Zn atoms by up to 1.7 Å, so the values are of a face that has rearranged, and may no longer end as it was cut.", "Another cut of this face gives 0.54 J/m²."]}, "run_times": {"this_property": ["The learned potential PET-OMat, first guess at the structure, which DFT may not use (8 atoms): 11 s on 4 vCPUs (Intel Xeon).", "The learned potential PET-OMat, screening and relaxations of candidate slabs, 3 runs (at most 112 atoms): from 23 s (1 face) to 2.8 min (13 faces) on 16 vCPUs, summing to 4.1 min.", "r²SCAN relaxation in a fixed cell, 4 runs (cell with vacuum): from 1.9 min (24 atoms, 36 k-points, 4 steps) to 28 min (48 atoms, 24 k-points, 7 steps) on 16 vCPUs (AMD EPYC), summing to 43 min.", "r²SCAN single point, 6 runs: from 44 s (24 atoms, 64 k-points, cell with vacuum) to 32 min (48 atoms, 48 k-points, cell with vacuum) on 16 vCPUs, summing to 44 min.", "r²SCAN single point, 2 runs (8 atoms): 3.2 min (1,200 k-points) and 3.3 min (1,088 k-points) on 4 vCPUs (Intel Xeon).", "r²SCAN single point with band energies, 3 runs (cell with vacuum): from 4.8 min (24 atoms, 100 k-points, bands at 28 k-points) to 24 min (48 atoms, 48 k-points, bands at 17 k-points) on 16 vCPUs, summing to 44 min.", "Together these used 37 vCPU-hours.", "These runs were for 4 cuts of its faces together."]}}